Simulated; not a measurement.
{"formula": "Pd5Pt4Ge4", "space_group": "I4/m", "property": "optical response and colour of a metal", "method": {"name": "r²SCAN", "program": "dft", "known_error": "In our tests on 21 metals, its reflectance near 633 nm missed the measured one by 4 percentage points in the median, but by 19 to 28 in copper, TiN and AuAl₂, and in an earlier test by 38 in VN."}, "notes": ["The spectrum is that of independent particles, without local fields or spin–orbit coupling. The free electrons' damping isn't calculated, but taken as 0.1 eV. The transitions between bands are smeared by 0.1 eV, and their lifetimes, which would smooth peaks and dips, are left out.", "A reflectance is a flat surface's at normal incidence, and the colour is that of its mirror reflection in daylight. They and ε are means over polarisations. The film is free-standing and has that mean ε, and the sunlight is AM1.5G. The sphere is far smaller than the wavelength, and a value for a range is a mean over photon energy.", "The lowest plasmon is taken as the first energy at which ε₁ rises through zero with an ε₂ under 2, or under 5 if that zero is sharp. The strongest peak of energy loss can lie far higher. Over 8 eV ε₁ often grazes zero, so the plasmon can be many eV wide, and another zero could have counted. Its energy hasn't been tested against measurement."], "values": {"unscreened_plasma_energy_of_free_electrons_eV": 3.91, "least_unscreened_plasma_energy_over_polarisations_eV": 3.28, "polarisation_of_plasmon_and_onset": "along c", "lowest_plasmon_eV": 16.48, "interband_onset_eV": null, "reflectance_percent": {"450 nm": 50, "550 nm": 54, "633 nm": 56, "650 nm": 57}, "permittivity_at_633_nm": {"ε1": -2.9, "ε2": 19}, "interband_ε2": {"0.5 eV": 58, "0.75 eV": 51, "1 eV": 46, "1.25 eV": 34, "1.5 eV": 26, "2 eV": 19, "3 eV": 11, "5 eV": 7.5}, "plasmonic_quality_−ε1/ε2_at_633_nm": 0.15, "colour_CIELAB": {"L*": 79, "a*": 1, "b*": 5, "C*": 5}, "sunlight_absorbed_by_an_opaque_piece_percent": 40, "daylight_through_a_10_nm_film_percent": 26, "width_of_hyperbolic_range_eV": 0.0, "absorption_of_a_small_sphere_in_water_um2_per_um3": {"400 to 700 nm": 18, "700 to 1350 nm": 4.8}, "mean_interband_ε2_from_800_to_2500_nm": 42}, "structure": {"cell": {"a": 10.044, "c": 3.941}, "sites": [["Pd", "2a", 0, 0, 0], ["Pd", "8h", 0.311, 0.3809, 0], ["Pt", "8h", 0.1103, 0.5984, 0], ["Ge", "8h", 0.0798, 0.2398, 0]], "relaxed_in": "r²SCAN", "starting_structure": "a calculated one from the Alexandria database"}, "ground_state": {"method": "r²SCAN", "program": "dft", "energy_above_hull_meV_per_atom": 51, "magnetic_order": "none"}, "notes_on_the_results": {"notes": ["The free electrons' plasma energy is 3.91 eV (3.3 across c and 4.9 along c). The plasmon is given for light polarised along c, where the crystal conducts best. That polarisation's ε₁ first rises through zero at 3.42 eV, but with an ε₂ of 9.4 that is too damped to count as a plasmon. The lowest zero that is sharp, or has little loss, is the plasmon at 16.48 eV.", "For light polarised along c, the ε₂ of the transitions between bands is already over 1 at 0.3 eV, the lowest energy that is looked at, so no onset is given. A clear window, in which it stays under 1 just above the plasmon, is looked for only where the plasmon lies under 5 eV.", "The absorption of a small sphere of it in water has no strong, clear peak between 0.5 and 5 eV, but rises to 55 μm² per μm³ by 5 eV. The sphere's plasmon needs ε₁ near −3.5 and a small ε₂.", "From 3.65 eV to 4.10 eV, ε₁ is negative for one polarisation and positive for another, and that is the widest of several such stretches. But to count as hyperbolic it has to be larger in size than ε₂ in both, and no such range is 0.05 eV wide. Within that stretch it comes nearest at 3.88 eV, where ε is 0.67 + 8.6i across c and −0.69 + 9.1i along c."]}, "run_times": {"this_property": ["r²SCAN single point with independent-particle optics (13 atoms, 324 k-points, 162-point k-mesh for the optics, 216 bands, k·p interpolation between the k-points): 2.4 min on 4 vCPUs (Intel Xeon)."]}}